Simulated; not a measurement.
{"title": "Selective deposition: binding and first reactions of Hacac [acetylacetone (enol)] on amorphous Si₃N₄ with 4.3 NH₂ and 4.3 NH per nm²", "notation": "A star marks what is bound to the surface. acac is acetylacetonato.", "series": [{"series": "Selective deposition: Hacac [acetylacetone (enol)] on each surface", "what_changes": "the surface"}, {"series": "Selective deposition: each inhibitor on amorphous Si₃N₄ with 4.3 NH₂ and 4.3 NH per nm²", "what_changes": "the inhibitor"}], "method": {"slab": "The slab was cut from a glass that learned NEP potentials quenched from the melt, and that r²SCAN+rVV10 relaxed to zero stress. Its lower part is held, and the cut bonds there are capped with H. The learned PET-MAD-S 1.6 annealed both the glass and the slab's top, and r²SCAN+rVV10 then chose among several forms. For this record DFT relaxed all but the 39 held atoms of the slab's 105 (Si₃₁N₄₆H₂₈), in a periodic cell of 10.73 by 10.87 Å at 87° (1.16 nm²) that is 30 Å high.", "dft": "Plane-wave PAW DFT, with a cutoff of 540 eV (around which the plane waves fade out), the Γ point alone, Gaussian smearing of 0.01 eV and a dipole correction. Each gas is one molecule in a box, at the same cutoff. Structures were converged on r²SCAN+rVV10's own forces, to 0.03 eV/Å unless a doubt says otherwise, by our optimiser, in which a learned potential only chooses the next point. Each energy is then a single point with a search for lower electronic states, magnetic ones included. The values in HSE06-D3(BJ), optB88-vdW, rev-vdW-DF2 and ωB97M-V are such single points on r²SCAN+rVV10's structures, and not those methods' own minima or saddles.", "search_for_poses": "Poses of the whole molecule were proposed by the learned potential PET-MAD-S 1.6.0 and another learned potential, from 240 starts and by brief heating. DFT relaxed 7 of the lowest. The bound state is the lowest that stayed whole, of those and of the reactions' own starts, and a lower one may exist.", "search_for_reactions": "The sorts of reaction were chosen by rule, from the molecule's groups and the face's sites. Each was searched with the potential PET-MAD (PET-MAD-S 1.6, learned from r²SCAN without spin), with D3(BJ) added, from many docked starts at a few sites of each kind and from the lowest poses, by climbing from half-made bonds and by driving them. A second search with a learned potential proposed further paths. DFT followed the likeliest paths of the likeliest sorts, going by their tops and by how firmly their products are held. A product is its own path's, where one was joined, and a lower one may lie at another site. A saddle has a negative curvature in DFT, and was followed down on both sides. No barrier was searched for between the gas, the bound state and a path's own start. A lower path, or another reaction altogether, may exist.", "warnings": "The optimiser's points go through the program's interface for dynamics, which can warn of a trajectory's energy whenever the search jumps to an unrelated structure. A real change of electronic state at a given structure shows against its single point, and is then listed as a doubt.", "states": "All of these are r²SCAN+rVV10's, unless a key names another method. An atom's number is its place in the cell, and a bonded neighbour is any atom within about 1.3 times the sum of the covalent radii, which at a saddle can be a mere contact. Energies count from the surface before the step, with any arriving gas far away. An imaginary wavenumber is from DFT's curvature along a direction that the optimiser's model gave, so its size is a lower limit. A slab's gap and edges are those of the whole thin slab at its k-points, surface states and underside included, so they aren't the material's own. Where a molecule has no bound empty level, its LUMO is a state of its box. The dipole is the whole cell's, and is positive where its positive end is on top. Lists of vibrations hold the other atoms still, and so can give a smaller imaginary one. Positions are those of the molecule and the atoms that hold it, with the vacuum along +z."}, "known_errors": ["This method's transition states missed our check against measurements: r²SCAN+rVV10 put 18 of 19, mostly of small molecules on silicon and metals, lower against the gas than experiments do, and was off by 0.38 eV on average (76% of their mean size, or 3.7 decades in a rate at 250 °C), and rev-vdW-DF2 by 0.30 eV (59%). A second check judged r²SCAN+rVV10's mean errors by pass marks that we fixed beforehand. Its measurements are mostly of small molecules, and its desorptions mostly of weakly bound ones, near 200 K. The 55 free-energy barriers to desorption from metals were 22% off, mostly too high, which passes, but is no better than guessing one value for all (rev-vdW-DF2 was 30% off, mostly too low, and misses). Without Au and Ag r²SCAN+rVV10's error is 32%, which would miss. The 31 on bare oxides and graphite were 18% off, which passes (rev-vdW-DF2 was 29% off, and misses). The 20 prefactors of desorption were 1.5 decades off, mostly too high, which only just passes, but is no better than guessing one value for all. The 16 free-energy barriers to a first reaction on metals were 26% off, mostly too low, which misses (rev-vdW-DF2 was 26% off, mostly too low, and misses). The 14 free-energy barriers to a layer's decomposition on metals were 51% off, mostly too high, which misses, and is no better than guessing one value for all (rev-vdW-DF2 was 50% off, and misses). The worst was four times too high, in a perfect layer that left its fragments no free site, and 3 more layers gave no value. The 10 chances that a precursor reacts at a collision were 4.2 decades off, too high in 8, which misses, and is no better than guessing one value for all (rev-vdW-DF2 was 4.0 decades off, too high in 8, and misses). About half of those references are our estimates from the dose that saturates a face, whereas the calculation is for its best site. The 12 chances that H₂ or CH₄ reacts at a collision with a metal were 1.6 decades off, too high in 12, which passes (rev-vdW-DF2 was 1.0 decades off, too high in 10, and passes). The 43 full layers' densities were 27% off, which misses. On metals the outcome was right for 42 of 43 molecules that react on heating, and 18 of 27 that leave whole, which misses. Another 5 of its slowest cases hadn't ended. No rate was checked for a precursor of Mo, Ru or Hf, on a native oxide, or for any precursor on a layer.", "In r²SCAN+rVV10, 39 bound states moved by 0.02 eV on average (1% of the binding), and by 0.2 eV at most. The tops of 34 fastest reactions moved by 0.11 eV (11% of the barrier): four were lower by 0.1 to 0.5 eV, and three were higher, the worst by 0.8 and 1.2 eV. Once a slower reaction's top fell by 0.5 eV, which made it the fastest. Both searches share their potentials and their rules for sites, so they can miss the same path.", "Outside the rates, energies are electronic ones, extrapolated to no smearing, with no zero-point, thermal or entropy terms and no spin–orbit coupling. They hold for this slab and coverage, and the slab's size wasn't varied for this case.", "The face is one ideal slab, without steps, defects or impurities other than any that its description names, and it carries one such molecule in each cell.", "These are calculated steps on ideal slabs, and no forecast of whether or where a film grows, even where the methods agree. A rule that we built on such steps called 22 of 50 published cases of selective deposition rightly (44%), where always saying “no selectivity” gets 25.", "The Si₃N₄ slab isn't in its lowest form. The values here count from the slab as it was prepared, unless they say otherwise."], "doubts": ["This is one patch of 1.2 nm² of one glass, whose sites differ from each other and from other patches'. Its top has tetrahedra that share an edge, which may be unusually reactive."], "binding": {"value": {"quantity": "adsorption energy, which is negative where it binds. With its sign turned it's the barrier to desorption, if none lies in the way of adsorption", "eV": {"r²SCAN+rVV10": -0.72, "HSE06-D3(BJ)": -0.76, "optB88-vdW": -0.85, "rev-vdW-DF2": -0.67, "ωB97M-V": -0.76}, "agreement": "The slab's 5 methods with dispersion agree on the sign, and span 0.18 eV, or 25% of r²SCAN+rVV10's value."}, "relaxed_poses_above_the_lowest_in_r²SCAN+rVV10_eV": "0.00, 0.00, 0.02, 0.03, 0.04 (it reacted), 0.06, 0.10. These are the relaxations' own energies, before any search for a lower magnetic state.", "held_by": "2 hydrogen bonds between its O and the face's H", "shortest_distances_Å": {"its O to the face's H": 2.11}, "states": {"the surface alone": {"bonded_neighbours_Å": {"H87": "N68 1.01", "H102": "N100 1.01"}, "bader_charges_e": {"H87": 0.39, "H102": 0.38}, "gap_eV": {"r²SCAN+rVV10": 3.77, "HSE06-D3(BJ)": 4.4}, "band_edges_from_the_vacuum_eV": {"r²SCAN+rVV10": {"highest_filled": -4.53, "lowest_empty": -0.76}, "HSE06-D3(BJ)": {"highest_filled": -5.15, "lowest_empty": -0.75}}, "dipole_e_Å": 0.48}, "the free molecule": {"bonded_neighbours_Å": {"O108": "C107 1.25"}, "bader_charges_e": {"O108": -1.2}, "homo_lumo_gap_eV": {"r²SCAN+rVV10": 4.08, "HSE06-D3(BJ)": 4.96}}, "the bound molecule": {"bonded_neighbours_Å": {"H87": "N68 1.01", "H102": "N100 1.01", "O108": "C107 1.26"}, "bader_charges_e": {"H87": 0.41, "H102": 0.43, "O108": -1.22, "sum over the atoms from the gas": 0.0}, "gap_eV": {"r²SCAN+rVV10": 2.08, "HSE06-D3(BJ)": 3.06}, "dipole_e_Å": 0.71}}, "vibrations": {"method": "r²SCAN+rVV10, harmonic, with imaginary wavenumbers written as negative", "moving_atoms": "C5H10O2", "zero_point_energy_less_the_reactants_eV": 0.04, "wavenumbers_per_cm": [3436, 3412, 3202, 3144, 3129, 3084, 3074, 3023, 2963, 2744, 1654, 1606, 1494, 1465, 1463, 1461, 1446, 1393, 1384, 1343, 1281, 1220, 1188, 1082, 1048, 1034, 1030, 1028, 1014, 953, 930, 796, 660, 643, 575, 559, 550, 518, 408, 383, 244, 196, 171, 150, 141, 91, 82, 61, 50, 37, 27]}, "positions_Å": "N68 7.39 0.40 12.90; H87 7.19 -0.20 13.69; N100 6.42 -3.35 14.04; H102 6.52 -2.60 14.71; C106 4.08 -0.64 16.24; C107 5.46 -0.09 16.23; O108 6.39 -0.73 15.68; C109 5.71 1.19 16.81; C110 6.97 1.75 16.78; C111 7.31 3.09 17.32; O112 7.98 1.11 16.24; H113 4.10 -1.72 16.05; H114 3.48 -0.17 15.44; H115 3.57 -0.43 17.18; H116 4.90 1.74 17.27; H117 7.72 3.70 16.51; H118 6.44 3.58 17.75; H119 8.09 2.99 18.08; H120 7.59 0.23 15.90"}, "reactions": [{"sort": "condensation of its O–H with the face's N–H group", "equation": "NH₂* + Hacac → acac* + NH₃ (path 1 of 2)", "outcome": "DFT's search first gave no path. All the structures that it had calculated, on any proposed path, were then linked to their near neighbours. The top that is given is the highest structure on the lowest such chain from the whole molecule to a product of this sort, perhaps at another site. That product lies at about -0.7 eV in r²SCAN+rVV10, but the products that are given are the first search's. Any doubts or notes on a saddle or a path are the first search's.", "doubts": ["Its top is the highest structure on the lowest way through all that DFT's search calculated, and may be no true saddle."], "values": [{"quantity": "barrier, from the bound molecule to the approximate top", "eV": {"r²SCAN+rVV10": 1.0, "HSE06-D3(BJ)": 1.06, "optB88-vdW": 1.03, "rev-vdW-DF2": 1.08, "ωB97M-V": 0.92}, "agreement": "The slab's 5 methods with dispersion span 0.16 eV, or 16% of r²SCAN+rVV10's value."}, {"quantity": "energy of the approximate top, from the reactants apart", "eV": {"r²SCAN+rVV10": 0.28, "HSE06-D3(BJ)": 0.3, "optB88-vdW": 0.19, "rev-vdW-DF2": 0.41, "ωB97M-V": 0.15}, "agreement": "The slab's 5 methods with dispersion agree on the sign, and span 0.26 eV, or 93% of r²SCAN+rVV10's value."}, {"quantity": "reaction energy with the by-product in the gas, from the reactants apart", "eV": {"r²SCAN+rVV10": -0.43, "HSE06-D3(BJ)": -0.5, "optB88-vdW": -0.56, "rev-vdW-DF2": -0.37, "ωB97M-V": -0.58}, "agreement": "The slab's 5 methods with dispersion agree on the sign, and span 0.21 eV, or 49% of r²SCAN+rVV10's value."}], "states": [{"state": "the approximate top", "lengths_Å": {"H120–N100": 1.02, "Si64–O108": 1.73, "O112–H120": 1.83, "Si64–N100": 2.58}, "bonded_neighbours_Å": {"Si64": "N65 1.69, N55 1.74, N43 1.75, O108 1.73", "N100": "H101 1.01, H102 1.02, H120 1.02", "O108": "C107 1.33, Si64 1.73", "O112": "C110 1.23", "H120": "N100 1.02"}, "bader_charges_e": {"Si64": 3.23, "N100": -1.16, "O108": -1.42, "O112": -1.21, "H120": 0.45}, "gap_eV": {"r²SCAN+rVV10": 2.39, "HSE06-D3(BJ)": 3.41}, "dipole_e_Å": 0.52}, {"state": "the surface after the step", "is": "a minimum", "lengths_Å": {"Si63–O112": 1.7, "H120–N103": 1.01, "O112–H120": 2.85}, "bonded_neighbours_Å": {"Si63": "O112 1.70, N66 1.73, N53 1.73, N45 1.75", "N103": "H120 1.01, H105 1.01, Si71 1.71", "O112": "C110 1.32, Si63 1.70", "H120": "N103 1.01"}, "bader_charges_e": {"Si63": 3.22, "N103": -1.57, "O112": -1.43, "H120": 0.39}, "gap_eV": {"r²SCAN+rVV10": 2.69, "HSE06-D3(BJ)": 3.71}, "band_edges_from_the_vacuum_eV": {"r²SCAN+rVV10": {"highest_filled": -4.57, "lowest_empty": -1.88}, "HSE06-D3(BJ)": {"highest_filled": -5.19, "lowest_empty": -1.48}}, "dipole_e_Å": 0.45}], "vibrations_at_its_top": {"method": "r²SCAN+rVV10, harmonic, with imaginary wavenumbers written as negative", "moving_atoms": "C5H10NO2Si", "zero_point_energy_less_the_reactants_eV": 0.07, "wavenumbers_per_cm": [3587, 3503, 3346, 3151, 3140, 3124, 3088, 3074, 3022, 3003, 1694, 1673, 1644, 1591, 1484, 1472, 1464, 1456, 1410, 1377, 1362, 1228, 1207, 1176, 1050, 1042, 1024, 1020, 931, 910, 820, 683, 666, 645, 618, 584, 554, 508, 504, 478, 408, 370, 340, 318, 308, 288, 248, 194, 170, 143, 119, 106, 99, 89, 72, 52, -147]}, "positions_Å": {"the approximate top": "N43 6.89 7.67 11.24; N55 8.98 8.82 12.22; Si63 12.18 4.26 12.39; Si64 7.90 7.53 12.65; N65 8.73 6.07 12.57; N97 12.30 4.96 13.97; H98 11.88 5.86 14.11; H99 12.10 4.32 14.73; N100 5.90 6.38 13.80; H101 5.27 5.68 13.44; H102 5.33 7.11 14.22; N103 11.49 1.81 14.84; H104 12.21 1.57 15.51; C106 8.82 9.66 15.60; C107 8.52 8.23 15.27; O108 7.65 8.05 14.28; C109 9.11 7.24 15.99; C110 8.80 5.83 16.07; C111 9.77 5.01 16.90; O112 7.81 5.29 15.59; H113 7.88 10.22 15.67; H114 9.44 10.10 14.81; H115 9.35 9.74 16.54; H116 9.85 7.58 16.71; H117 9.58 3.95 16.74; H118 10.81 5.25 16.67; H119 9.61 5.23 17.96; H120 6.47 5.99 14.55", "the surface after the step": "N43 7.03 7.59 11.10; N55 8.97 8.87 12.37; Si63 12.15 4.22 12.30; Si64 7.92 7.52 12.54; N65 8.70 6.01 12.49; N100 7.06 7.64 14.05; H101 6.45 6.86 14.24; H102 7.70 7.72 14.83; N103 11.58 1.63 14.91; C106 10.31 7.06 17.29; C107 10.66 6.16 16.12; O108 9.76 5.70 15.42; C109 12.08 5.95 15.91; C110 12.65 5.37 14.82; C111 14.13 5.27 14.65; O112 11.90 4.89 13.85; H113 10.84 6.75 18.19; H114 9.24 7.05 17.46; H115 10.63 8.08 17.06; H116 12.75 6.35 16.66; H117 14.44 5.90 13.80; H118 14.66 5.60 15.55; H119 14.41 4.24 14.41; H120 11.18 2.50 15.22"}}, {"sort": "scission of its O–H bond", "equation": "Hacac → acac* + H*, by O–H scission, opening one of the face's Si–N bonds", "reacting_bonds": {"where_the_path's_search_began": "with the molecule's H brought to an NH bonded to two Si, and its O to a Si atom bonded to four N and one Si, across the bond between those", "bonds_to_form": ["H120–N72", "O108–Si59"], "bonds_to_break": ["O112–H120", "N72–Si59"]}, "outcome": "Two saddles were found on the path.", "values": [{"quantity": "barrier, from the bound molecule to the highest saddle", "eV": {"r²SCAN+rVV10": 0.3, "HSE06-D3(BJ)": 0.44, "optB88-vdW": 0.36, "rev-vdW-DF2": 0.4, "ωB97M-V": 0.3}, "agreement": "The slab's 5 methods with dispersion span 0.14 eV, or 47% of r²SCAN+rVV10's value."}, {"quantity": "energy of the highest saddle, from the reactants apart", "eV": {"r²SCAN+rVV10": -0.42, "HSE06-D3(BJ)": -0.32, "optB88-vdW": -0.49, "rev-vdW-DF2": -0.27, "ωB97M-V": -0.46}, "agreement": "The slab's 5 methods with dispersion agree on the sign, and span 0.22 eV, or 52% of r²SCAN+rVV10's value."}, {"quantity": "reaction energy with all the products on the surface, from the reactants apart", "eV": {"r²SCAN+rVV10": -0.75, "HSE06-D3(BJ)": -0.65, "optB88-vdW": -0.83, "rev-vdW-DF2": -0.57, "ωB97M-V": -0.8}, "agreement": "The slab's 5 methods with dispersion agree on the sign, and span 0.26 eV, or 35% of r²SCAN+rVV10's value."}], "notes": ["Where two minima follow each other on the path, the saddle between them wasn't located. They can differ in conformation or in bonding."], "states": [{"state": "saddle 2", "is": "a saddle", "energy_eV": -0.42, "lengths_Å": {"H120–N72": 1.01, "O108–Si59": 1.8, "O112–H120": 2.37, "N72–Si59": 2.34}, "angles_deg": {"O112–H120–N72": 120, "Si59–N72–H120": 104, "N72–Si59–O108": 73}, "imaginary_wavenumber_per_cm": 141, "bonded_neighbours_Å": {"Si59": "N55 1.72, N49 1.74, N50 1.76, N72 2.34, O108 1.80", "N72": "H120 1.01, H90 1.01, Si69 1.72, Si59 2.34", "O108": "C107 1.29, Si59 1.80", "O112": "C110 1.25", "H120": "N72 1.01"}, "bader_charges_e": {"Si59": 3.2, "N72": -1.58, "O108": -1.4, "O112": -1.24, "H120": 0.4, "sum over the atoms from the gas": -0.49}, "gap_eV": {"r²SCAN+rVV10": 2.47, "HSE06-D3(BJ)": 3.46}, "dipole_e_Å": 0.63}, {"state": "the path's end", "is": "a minimum", "energy_eV": -0.75, "lengths_Å": {"H120–N72": 1.01, "O108–Si59": 1.71, "O112–H120": 3.16, "N72–Si59": 3.29}, "bonded_neighbours_Å": {"Si59": "N55 1.69, N50 1.70, N49 1.72, O108 1.71", "N72": "H120 1.01, H90 1.01, Si69 1.70", "O108": "C107 1.31, Si59 1.71", "O112": "C110 1.24", "H120": "N72 1.01"}, "bader_charges_e": {"Si59": 3.24, "N72": -1.55, "O108": -1.44, "O112": -1.23, "H120": 0.38, "sum over the atoms from the gas": -0.52}, "gap_eV": {"r²SCAN+rVV10": 2.47, "HSE06-D3(BJ)": 3.46}, "dipole_e_Å": 0.52}]}, {"sort": "condensation of its O–H with the face's N–H group", "equation": "NH₂* + Hacac → acac* + NH₃ (path 2 of 2)", "reacting_bonds": {"where_the_path's_search_began": "in place of an NH₂ bonded to one Si, with the acid's other O binding", "bonds_to_form": ["H120–N100", "Si64–O108"], "bonds_to_break": ["O112–H120"], "bonds_free_to_break_or_stay": ["Si64–N100"]}, "outcome": "Three saddles were found on the path. The product has a lower form, which a learned potential found and DFT relaxed, and the way to it wasn't calculated.", "values": [{"quantity": "barrier, from the bound molecule to the highest saddle", "eV": {"r²SCAN+rVV10": 1.0, "HSE06-D3(BJ)": 1.06, "optB88-vdW": 1.03, "rev-vdW-DF2": 1.08, "ωB97M-V": 0.92}, "agreement": "The slab's 5 methods with dispersion span 0.16 eV, or 16% of r²SCAN+rVV10's value."}, {"quantity": "energy of the highest saddle, from the reactants apart", "eV": {"r²SCAN+rVV10": 0.28, "HSE06-D3(BJ)": 0.3, "optB88-vdW": 0.19, "rev-vdW-DF2": 0.41, "ωB97M-V": 0.15}, "agreement": "The slab's 5 methods with dispersion agree on the sign, and span 0.26 eV, or 93% of r²SCAN+rVV10's value."}, {"quantity": "reaction energy with all the products on the surface, from the reactants apart", "eV": {"r²SCAN+rVV10": -0.66, "HSE06-D3(BJ)": -0.67, "optB88-vdW": -0.69, "rev-vdW-DF2": -0.45, "ωB97M-V": -0.79}, "agreement": "The slab's 5 methods with dispersion agree on the sign, and span 0.34 eV, or 52% of r²SCAN+rVV10's value."}, {"quantity": "reaction energy with the by-product in the gas, from the reactants apart", "eV": {"r²SCAN+rVV10": -0.04, "HSE06-D3(BJ)": -0.08, "optB88-vdW": -0.1, "rev-vdW-DF2": 0.08, "ωB97M-V": -0.17}, "agreement": "The slab's 5 methods with dispersion disagree on the sign, and span 0.25 eV, about a value near zero."}, {"quantity": "the same, with the product in its settled form", "eV": {"r²SCAN+rVV10": -0.2, "HSE06-D3(BJ)": -0.2, "optB88-vdW": -0.31, "rev-vdW-DF2": -0.09, "ωB97M-V": -0.37}, "agreement": "The slab's 5 methods with dispersion agree on the sign, and span 0.28 eV, or 140% of r²SCAN+rVV10's value."}, {"quantity": "desorption energy of the by-product, which includes the surface's relaxation afterwards, with no barrier searched for", "eV": {"r²SCAN+rVV10": 0.61, "HSE06-D3(BJ)": 0.59, "optB88-vdW": 0.59, "rev-vdW-DF2": 0.53, "ωB97M-V": 0.63}, "agreement": "The slab's 5 methods with dispersion agree on the sign, and span 0.10 eV, or 16% of r²SCAN+rVV10's value."}], "notes": ["Where two minima follow each other on the path, the saddle between them wasn't located. They can differ in conformation or in bonding."], "states": [{"state": "saddle 3", "is": "a saddle", "energy_eV": 0.28, "lengths_Å": {"H120–N100": 1.02, "Si64–O108": 1.73, "O112–H120": 1.83, "Si64–N100": 2.58}, "angles_deg": {"O112–H120–N100": 166, "Si64–N100–H120": 94, "N100–Si64–O108": 66}, "imaginary_wavenumber_per_cm": 162, "bonded_neighbours_Å": {"Si64": "N65 1.69, N55 1.74, N43 1.75, O108 1.73", "N100": "H101 1.01, H102 1.02, H120 1.02", "O108": "C107 1.33, Si64 1.73", "O112": "C110 1.23", "H120": "N100 1.02"}, "bader_charges_e": {"Si64": 3.23, "N100": -1.16, "O108": -1.42, "O112": -1.21, "H120": 0.45}, "gap_eV": {"r²SCAN+rVV10": 2.39, "HSE06-D3(BJ)": 3.41}, "dipole_e_Å": 0.52}, {"state": "the path's end", "is": "a minimum", "energy_eV": -0.66, "lengths_Å": {"H120–N100": 1.02, "Si64–O108": 1.71, "O112–H120": 1.9, "Si64–N100": 3.5}, "bonded_neighbours_Å": {"Si64": "N43 1.67, N65 1.68, N55 1.69, O108 1.71", "N100": "H102 1.02, H101 1.02, H120 1.02, Si52 2.08", "O108": "C107 1.34, Si64 1.71", "O112": "C110 1.23", "H120": "N100 1.02"}, "bader_charges_e": {"Si64": 3.26, "N100": -1.22, "O108": -1.43, "O112": -1.22, "H120": 0.46}, "gap_eV": {"r²SCAN+rVV10": 1.8, "HSE06-D3(BJ)": 2.82}, "dipole_e_Å": 0.84, "other_bonds_since_the_reactants": "Si52–N100 formed"}, {"state": "the surface after the step", "is": "a minimum", "lengths_Å": {"Si64–O108": 1.66}, "bonded_neighbours_Å": {"Si64": "O108 1.66, N65 1.67, N43 1.69, N55 1.70", "O108": "C107 1.34, Si64 1.66", "O112": "C110 1.23"}, "bader_charges_e": {"Si64": 3.26, "O108": -1.43, "O112": -1.2}, "gap_eV": {"r²SCAN+rVV10": 2.6, "HSE06-D3(BJ)": 3.63}, "band_edges_from_the_vacuum_eV": {"r²SCAN+rVV10": {"highest_filled": -4.44, "lowest_empty": -1.84}, "HSE06-D3(BJ)": {"highest_filled": -5.05, "lowest_empty": -1.42}}, "dipole_e_Å": 0.52}, {"state": "the settled product", "bonded_neighbours_Å": {"Si64": "N43 1.67, N65 1.68, N55 1.71, O108 1.67", "O108": "C107 1.33, Si64 1.67", "O112": "C110 1.23"}, "bader_charges_e": {"Si64": 3.26, "O108": -1.43, "O112": -1.2}, "gap_eV": {"r²SCAN+rVV10": 2.69, "HSE06-D3(BJ)": 3.73}, "dipole_e_Å": 0.56}]}], "other_sorts_that_were_searched": [{"sort": "a reaction in which its O bonds to the face's Si", "equation": "Hacac → C₅H₈O₂*, with new covalent bonds", "outcome": "A proposed pose had this reaction, but DFT found no way to it from the gas."}], "rates": {"about": "Rates are by transition-state theory, from each named method's energies on r²SCAN+rVV10's structures, with a value for each temperature. The spread is the range of the methods' logarithms. rev-vdW-DF2 and optB88-vdW are close kin, so their agreement shows little. Gases are ideal, with their translation, rigid rotation, symmetry number and spin. Calculated vibrations are r²SCAN+rVV10's harmonic ones, of the whole molecule and of the surface's light atoms that it engages. A small imaginary one counts as real, and any under 50 cm⁻¹ is raised to that. Estimated vibrations come from a rule of ours, which turns a gas's rigid motions into soft vibrations and is fitted to calculated ones, so their prefactors are only typical ones. On 919 calculated states, most of them outside that fit, it misses the free energy's thermal part by 12% on average (about 13-fold in a rate at 280 °C), and by far more with bulky ligands, so it's shifted to match a like calculated state where there is one. Every site is taken to cover 0.2 nm², to match the calculated one, to ignore its neighbours and to trap each molecule that strikes it while it's empty. Desorption follows from that by detailed balance. “At once” marks a constant over kT/h, about 10¹³ s⁻¹, where this theory fails and no spread is given. A reaction's rate is how fast an unreacted site is converted for good, if that were its only reaction. A product can fall back until its by-product leaves, or until a further step uses it up, which is assumed to take a second. Only the time that a site spends unreacted is counted, so a rate can exceed that step's. The rate includes the wait for a molecule, so it can't exceed the collisions, and methods that all reach that limit may still differ on the barrier. Tunnelling, other conformers and a weakly bound molecule's free gliding are left out, so the spread isn't the whole error. These are single steps on an ideal face, and not rates of growth.", "celsius": [150, 250, 350, 450], "gas_pressure_Pa": 10, "log10_collisions_with_a_site_per_second": [4.4, 4.4, 4.3, 4.3], "the_whole_molecule": {"vibrations": "calculated", "entropy_of_adsorption_J_per_mol_K_at_250_C_and_1_bar": -177, "desorption": {"log10_prefactor_per_second_at_250_C": 17.4, "arrhenius_activation_energy_eV_at_250_C": {"r²SCAN+rVV10": 0.6, "rev-vdW-DF2": 0.55, "optB88-vdW": 0.73, "HSE06-D3(BJ)": 0.64, "ωB97M-V": 0.65}, "log10_rate_constant_per_second": {"r²SCAN+rVV10": [10.2, 11.6, 12.5, 13.1], "rev-vdW-DF2": [10.8, 12.0, 12.9, "at once"], "optB88-vdW": [8.6, 10.3, 11.4, 12.2], "HSE06-D3(BJ)": [9.7, 11.2, 12.2, 12.9], "ωB97M-V": [9.6, 11.1, 12.1, 12.8], "spread": [2.2, 1.7, 1.5, null]}}, "log10_share_of_sites_taken_if_it_did_not_react": {"r²SCAN+rVV10": [-5.7, -7.2, -8.1, -8.8], "rev-vdW-DF2": [-6.3, -7.7, -8.6, -9.2], "optB88-vdW": [-4.2, -6.0, -7.1, -7.9], "HSE06-D3(BJ)": [-5.3, -6.8, -7.8, -8.6], "ωB97M-V": [-5.2, -6.8, -7.8, -8.5], "spread": [2.1, 1.7, 1.5, 1.3]}}, "reactions": [{"equation": "NH₂* + Hacac → acac* + NH₃ (path 1 of 2)", "note": "An approximate top stands in for its transition state, so its rate is rough.", "vibrations": "calculated", "over_its_transition_state_from_the_bound_molecule": {"log10_prefactor_per_second_at_250_C": 11.9, "arrhenius_activation_energy_eV_at_250_C": {"r²SCAN+rVV10": 1.04, "rev-vdW-DF2": 1.11, "optB88-vdW": 1.07, "HSE06-D3(BJ)": 1.09, "ωB97M-V": 0.95}, "log10_rate_constant_per_second": {"r²SCAN+rVV10": [-0.5, 1.9, 3.5, 4.6], "rev-vdW-DF2": [-1.4, 1.2, 2.9, 4.1], "optB88-vdW": [-0.9, 1.6, 3.2, 4.4], "HSE06-D3(BJ)": [-1.2, 1.3, 3.0, 4.2], "ωB97M-V": [0.5, 2.7, 4.2, 5.2], "spread": [1.9, 1.5, 1.3, 1.1]}}, "log10_chance_that_a_colliding_molecule_reacts_before_it_leaves": {"r²SCAN+rVV10": [-10.6, -9.7, -9.0, -8.5], "rev-vdW-DF2": [-12.1, -10.9, -10.0, -9.3], "optB88-vdW": [-9.5, -8.8, -8.2, -7.8], "HSE06-D3(BJ)": [-10.9, -9.9, -9.2, -8.6], "ωB97M-V": [-9.1, -8.4, -8.0, -7.6], "spread": [3.0, 2.5, 2.0, 1.7]}, "log10_rate_per_site_per_second_if_it_were_the_only_reaction": {"r²SCAN+rVV10": [-6.2, -5.3, -4.7, -4.2], "rev-vdW-DF2": [-7.7, -6.5, -5.7, -5.1], "optB88-vdW": [-5.1, -4.4, -3.9, -3.5], "HSE06-D3(BJ)": [-6.5, -5.5, -4.8, -4.3], "ωB97M-V": [-4.7, -4.1, -3.6, -3.3], "spread": [3.0, 2.4, 2.1, 1.8]}}, {"equation": "Hacac → acac* + H*, by O–H scission, opening one of the face's Si–N bonds", "note": "By r²SCAN+rVV10 at 150 °C its product mostly falls back, so its rate rests on the assumed further step, and would be higher if that is quicker.", "vibrations": "calculated and estimated", "over_its_transition_state_from_the_bound_molecule": {"log10_prefactor_per_second_at_250_C": 11.6, "log10_rate_constant_per_second": {"r²SCAN+rVV10": [7.8, 8.5, 9.0, 9.4], "rev-vdW-DF2": [6.6, 7.6, 8.2, 8.7], "optB88-vdW": [7.1, 8.0, 8.6, 9.0], "HSE06-D3(BJ)": [6.2, 7.2, 7.9, 8.4], "ωB97M-V": [7.8, 8.6, 9.0, 9.4], "spread": [1.6, 1.4, 1.1, 1.0]}}, "log10_rate_per_site_per_second_if_it_were_the_only_reaction": {"r²SCAN+rVV10": [-6.5, -8.1, -9.2, -9.9], "rev-vdW-DF2": [-8.7, -9.9, -10.6, -11.2], "optB88-vdW": [-5.5, -7.3, -8.5, -9.3], "HSE06-D3(BJ)": [-7.8, -9.1, -10.0, -10.7], "ωB97M-V": [-6.0, -7.6, -8.8, -9.6], "spread": [3.2, 2.6, 2.1, 1.9]}}, {"equation": "NH₂* + Hacac → acac* + NH₃ (path 2 of 2)", "vibrations": "calculated and estimated", "over_its_transition_state_from_the_bound_molecule": {"log10_prefactor_per_second_at_250_C": 11.9, "log10_rate_constant_per_second": {"r²SCAN+rVV10": [-0.5, 1.9, 3.5, 4.6], "rev-vdW-DF2": [-1.4, 1.2, 2.9, 4.1], "optB88-vdW": [-0.9, 1.6, 3.2, 4.4], "HSE06-D3(BJ)": [-1.2, 1.3, 3.0, 4.2], "ωB97M-V": [0.5, 2.7, 4.2, 5.2], "spread": [1.9, 1.5, 1.3, 1.1]}}, "log10_rate_per_site_per_second_if_it_were_the_only_reaction": {"r²SCAN+rVV10": [-6.2, -5.3, -4.7, -4.2], "rev-vdW-DF2": [-7.7, -6.5, -5.7, -5.1], "optB88-vdW": [-5.1, -4.4, -3.9, -3.5], "HSE06-D3(BJ)": [-6.5, -5.5, -4.8, -4.3], "ωB97M-V": [-4.7, -4.1, -3.6, -3.3], "spread": [3.0, 2.4, 2.1, 1.8]}}]}, "run_times": ["placing of the adsorbate's starts, by geometry alone: 3 s on 4 vCPUs (AMD EPYC).", "relaxations with a learned potential, and not DFT, 2 runs (120 atoms): 2 to 47 s each on one shared H100.", "anneals by molecular dynamics, and relaxations with a learned potential, and not DFT, 5 runs (116 to 120 atoms): 38 to 72 s each on one shared H100.", "search for poses with the learned potential PET-MAD-S 1.6.0 and D3 (120 atoms): 1,298 s on 16 vCPUs (Intel Xeon).", "r²SCAN+rVV10 relaxation, with the learned potential PET-MAD choosing the steps, 19 runs (105 to 120 atoms): 36 to 96 s each on 16 vCPUs (AMD EPYC).", "r²SCAN+rVV10 single point, with a search for lower electronic states, 28 runs (105 to 120 atoms): 35 to 99 s each on 16 vCPUs (AMD EPYC).", "r²SCAN+rVV10 relaxation of a molecule in the DFT code, with the learned potential PET-MAD choosing the steps, 3 runs (4 to 15 atoms): 27 to 41 s each on 8 vCPUs (AMD EPYC).", "r²SCAN+rVV10 single point of a molecule in the DFT code, with a search for lower electronic states, 3 runs (4 to 15 atoms): 23 to 29 s each on 8 vCPUs (AMD EPYC).", "search for the step's paths with the learned potential PET-MAD and D3(BJ), 2 runs (120 atoms): 4,255 to 13,519 s each on 16 vCPUs (AMD EPYC).", "first guesses at the step's saddles with the learned potential PET-MAD and D3(BJ), 2 runs (120 atoms): 454 to 468 s each on 16 vCPUs (AMD EPYC).", "searches for saddles and their ends with a learned potential, and not DFT, 6 runs (120 atoms): 27 to 309 s each on one shared H100.", "turning groups about their bonds, with no energies, 2 runs: 2 s each on 4 vCPUs (Intel Xeon).", "checks of the proposed structures with the learned potential PET-MAD and D3(BJ), 2 runs (120 atoms): 233 to 272 s each on 8 vCPUs (Intel Xeon).", "r²SCAN+rVV10 search for saddles and their ends in the DFT code, with the learned potential PET-MAD choosing the steps, 5 runs (120 atoms): 963 to 1,747 s each on 16 vCPUs (AMD EPYC).", "rev-vdW-DF2 single point of a molecule in the DFT code, with a search for lower electronic states, 3 runs (4 to 15 atoms): 16 to 20 s each on 8 vCPUs (AMD EPYC).", "optB88-vdW single point of a molecule in the DFT code, with a search for lower electronic states, 3 runs (4 to 15 atoms): 13 to 19 s each on 8 vCPUs (AMD EPYC).", "HSE06-D3(BJ) single point of a molecule in the DFT code, with a search for lower electronic states, 3 runs (4 to 15 atoms): 13 to 25 s each on 8 vCPUs (AMD EPYC).", "ωB97M-V single point of a molecule in the DFT code, with a search for lower electronic states, 3 runs (4 to 15 atoms): 46 to 61 s each on 8 vCPUs (AMD EPYC).", "rev-vdW-DF2 single point, with a search for lower electronic states, 7 runs (105 to 120 atoms): 24 to 78 s each on 16 vCPUs (AMD EPYC).", "optB88-vdW single point, with a search for lower electronic states, 7 runs (105 to 120 atoms): 25 to 81 s each on 16 vCPUs (AMD EPYC, Intel Xeon).", "HSE06-D3(BJ) single point, with a search for lower electronic states, 4 runs (105 to 120 atoms): 14 to 17 s each on one H200.", "ωB97M-V single point, with a search for lower electronic states, 4 runs (105 to 120 atoms): 24 to 29 s each on one H200.", "rev-vdW-DF2 single points on 5 structures in the DFT code, with a search for lower electronic states (120 atoms): 218 s on 16 vCPUs (AMD EPYC).", "optB88-vdW single points on 5 structures in the DFT code, with a search for lower electronic states (120 atoms): 248 s on 16 vCPUs (AMD EPYC).", "HSE06-D3(BJ) single points on 5 structures in the DFT code, with a search for lower electronic states (120 atoms): 66 s on one H200.", "ωB97M-V single points on 5 structures in the DFT code, with a search for lower electronic states (120 atoms): 125 s on one H200.", "HSE06-D3(BJ) single point, with a search for lower electronic states, 2 runs (116 to 120 atoms): 15 s each on one H100.", "ωB97M-V single point, with a search for lower electronic states, 2 runs (116 to 120 atoms): 27 to 30 s each on one H100.", "rev-vdW-DF2 single points on 6 structures in the DFT code, with a search for lower electronic states (120 atoms): 263 s on 16 vCPUs (AMD EPYC).", "optB88-vdW single points on 6 structures in the DFT code, with a search for lower electronic states (120 atoms): 235 s on 16 vCPUs (AMD EPYC).", "HSE06-D3(BJ) single points on 6 structures in the DFT code, with a search for lower electronic states (120 atoms): 76 s on one H100.", "ωB97M-V single points on 6 structures in the DFT code, with a search for lower electronic states (120 atoms): 138 s on one H200.", "search for the lowest product with the learned potential PET-MAD and D3(BJ) (120 atoms): 666 s on 16 vCPUs (AMD EPYC).", "r²SCAN+rVV10 search near a path's top in the DFT code, with the learned potential PET-MAD choosing the steps (120 atoms): 362 s on 16 vCPUs (AMD EPYC).", "r²SCAN+rVV10 force constants by finite differences in the DFT code, 12 runs (105 to 120 atoms): 99 to 805 s each on 16 vCPUs (AMD EPYC, Intel Xeon).", "r²SCAN+rVV10 force constants by finite differences in the DFT code, 2 runs (4 to 15 atoms): 56 to 761 s each on 8 vCPUs (AMD EPYC, Intel Xeon).", "HSE06-D3(BJ) single point, with a search for lower electronic states (120 atoms): 198 s on 16 vCPUs (Intel Xeon).", "ωB97M-V single point, with a search for lower electronic states (120 atoms): 496 s on 16 vCPUs (AMD EPYC)."]}